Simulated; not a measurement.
{"formula": "AgTeO2(NO3)", "space_group": "Pbcn", "property": "orbital make-up of the electronic states", "method": {"name": "r²SCAN, with Löwdin's projections of the states", "program": "our DFT code", "known_error": "In our tests on 61 crystals, our DFT code and VASP agreed within 0.05 eV on a centre and 1 point on a share nine times in ten, but another choice of orbitals often changes a share by 10 to 60% of itself, and typically moves a centre by 0.1 eV, or by 0.3 for an early metal's d and 0.7 for a metal's p."}, "notes": ["Our DFT code projects the states on free atoms' orbitals, made orthogonal by Löwdin's method, and our own script averages over energy, so counts and shares are approximate.", "A shell's centre is the mean energy of the middle 80% of its filled states, over all its element's atoms, and its marks are the means around their 10% and 90% points. Its count includes its share of the bonds, so a formally empty shell has one too.", "What a shell has below the lowest energy that is counted, as in the 2s bands of N, O and F, is left out, so its count can be short.", "Energies are from the valence-band top, and states are counted down to −12 eV, or −17 for Te 5s. A shell may have gaps between its marks, so its centre is a mean and needn't be a level. Weight in a distant band can pull a mark far out, and the centre too.", "The shares of the highest filled and the lowest empty state are means over any states that are degenerate with them. Those within 0.3 eV can differ, since a flatter band nearby can outweigh that state.", "The rest of the states lies in shells that aren't named, such as most elements' outer s, or in no orbital, as between the atoms. Most metals' empty p shells aren't projected on, so their neighbours' counts and shares take in part of that weight.", "These states are calculated without spin–orbit coupling, which would split Te 5p.", "The remaining notes are on the crystal's structure and ground state.", "r²SCAN puts Cu's and Ag's filled d levels too high, so such a compound's gap is typically 0.8 to 1.5 eV too narrow, and can close."], "values": {"filled_shells": {"Ag 4d": {"electrons_per_atom": 9.9, "centre_eV": -1.11, "lower_mark_eV": -2.9, "upper_mark_eV": -0.3}, "N 2p": {"electrons_per_atom": 1.8, "centre_eV": -8.4, "lower_mark_eV": -8.9, "upper_mark_eV": -7.4}, "Te 5s": {"electrons_per_atom": 1.5, "centre_eV": -9.21, "lower_mark_eV": -12.3, "upper_mark_eV": -2.0}, "Te 5p": {"electrons_per_atom": 1.9, "centre_eV": -4.95, "lower_mark_eV": -7.5, "upper_mark_eV": -1.6}, "O 2p": {"electrons_per_atom": 4.7, "centre_eV": -3.77, "lower_mark_eV": -8.6, "upper_mark_eV": -1.0}}, "shares_within_0.3_eV_of_the_valence_band_top_percent": {"Ag 4d": 61, "O 2p": 36, "Te 5p": 1, "the rest": 2}, "shares_within_0.3_eV_of_the_conduction_band_bottom_percent": {"Te 5p": 52, "O 2p": 20, "N 2p": 9, "Ag 4d": 1, "the rest": 18}, "shares_of_the_highest_filled_state_percent": {"Ag 4d": 64, "O 2p": 34, "the rest": 2}, "shares_of_the_lowest_empty_state_percent": {"Te 5p": 59, "O 2p": 11, "N 2p": 4, "the rest": 26}}, "structure": {"cell": {"a": 5.561, "b": 14.187, "c": 5.316}, "sites": [["Ag", "4c", 0, 0.1168, 0.25], ["N", "4c", 0, 0.7567, 0.25], ["Te", "4c", 0, 0.4381, 0.25], ["O", "4c", 0, 0.846, 0.25], ["O", "8d", 0.144, 0.2864, 0.6113], ["O", "8d", 0.2056, 0.4772, 0.9369]], "relaxed_in": "r²SCAN", "starting_structure": "a measured one from the Crystallography Open Database"}, "ground_state": {"method": "r²SCAN", "program": "our DFT code", "energy_above_hull_meV_per_atom": 15, "magnetic_order": "none"}, "run_times": {"this_property": ["Our DFT code, r²SCAN single point with density of states (32 atoms, 75 k-points, 440-point k-mesh for the density of states): 62 s on 16 vCPUs (AMD EPYC)."]}}